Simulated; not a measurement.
{"formula": "Sr2FeRuO6", "space_group": "Fm-3m", "property": "Mössbauer parameters", "of": {"nucleus": "99Ru"}, "method": {"name": "r²SCAN", "program": "dft", "known_error": "In our tests its isomer shifts missed 11 measured ones by 0.06 mm/s on average, of a range of 1.9."}, "notes": ["The parameters are for atoms at rest. Velocities are for the γ ray of 89.4 keV. They are calculated without the U, on the structure and in the magnetic order that r²SCAN+U gave. The coupling is eQVzz, for the excited level's tabulated quadrupole moment Q of +231 mb (Stone, IAEA, INDC(NDS)-0833, 2021).", "The hyperfine field rests on the calculated magnetic order, leaves out its orbital and dipolar parts, which can be as large, and isn't given as a value. In our tests on two oxides, with parallel spins, it was 0.9 and 2.9 times the measured one.", "The isomer shift is against Ru metal, from the density at the nucleus by a straight line that is fitted to the measured shifts of 11 sites. Four of those are complex ions, which we calculated in salts of our own choice. We haven't compared this nucleus's calculated couplings with measured ones.", "The gradients are those of the magnetic state, whose order, uneven filling of the orbitals or slight distortion can give a site a gradient or an asymmetry that the structure's symmetry forbids.", "The gradient at Ru depends on how its open d shell is filled, which spin–orbit coupling, left out here, can change. In our tests on four salts of Fe with nearly degenerate d orbitals, the splittings were mostly 1.6 to 3 times too large.", "The remaining notes are on the crystal's structure and ground state.", "r²SCAN+U can choose the wrong magnetic order, or give one to a crystal that really has none."], "caution": "The crystal's structure or ground state is in some doubt; see the notes after the results.", "values": {"sites": {"Ru": {"isomer_shift_mm_per_s": 0.06, "quadrupole_coupling_mm_per_s": -0.01, "Vzz_1e21_V_per_m2": -0.174, "asymmetry": 0, "Vzz_axis": "along ⟨111⟩", "contact_hyperfine_field_T": null}}}, "structure": {"cell": {"a": 7.853}, "sites": [["Sr", "8c", 0.25, 0.25, 0.25], ["Fe", "4a", 0, 0, 0], ["Ru", "4b", 0.5, 0.5, 0.5], ["O", "24e", 0.253, 0, 0]], "relaxed_in": "r²SCAN+U (U = 2.5 eV on Fe)", "starting_structure": "a calculated one from the Materials Project"}, "ground_state": {"method": "r²SCAN+U", "program": "dft", "energy_above_hull_meV_per_atom": 0, "magnetic_order": "antiferromagnetic"}, "notes_on_the_results": {"notes": ["At Ru the calculation gives a contact hyperfine field of size 48.6 T.", "By Löwdin's projections, Ru's d orbitals hold 5.98 electrons, and dxy + dx²−y² − (dxz + dyz)/2 − dz² is +0.01, with z along the axis of Vzz. These counts move charge from anions to cations, so they compare only between sites with like neighbours, and to about 0.03 electron. A positive imbalance makes Vzz more positive, but uneven p orbitals, which aren't counted, often outweigh it.", "The structure's symmetry would allow no gradient at Ru, but the magnetic order, or a distortion too slight to be shown, breaks that symmetry.", "The remaining notes are on the crystal's structure and ground state.", "In its magnetic order, a distortion shifts atoms by up to 0.03 Å, which is averaged out in the structure that is given.", "The crystal has moments on Ru, which has no U, and in our tests on such compounds the gap in r²SCAN+U was typically a third of HSE06's.", "The ground state leaves out spin–orbit coupling, which is strong on Ru, and can change or remove the moments, and with them the order and any gap."]}, "run_times": {"this_property": ["r²SCAN single point (20 atoms, 32 k-points, spin-polarised): 15 s on 4 vCPUs (AMD EPYC).", "r²SCAN single point (20 atoms, 196 k-points, spin-polarised): 13 s on 16 vCPUs (AMD EPYC).", "r²SCAN single point with electric field gradients (20 atoms, 196 k-points, spin-polarised): 27 s on 16 vCPUs (AMD EPYC).", "r²SCAN single point (20 atoms, 196 k-points, spin-polarised): 35 s on 16 vCPUs (AMD EPYC).", "Together these used 21 vCPU-minutes."]}}